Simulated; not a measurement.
{"reaction": "Si(NH2)(NMe2)3 → Si(NMe2)3 + NH2", "what": "Loss of NH2 from aminotris(dimethylamino)silane as a radical, in the gas", "ligands": {"NH2": "amido", "NMe2": "dimethylamido"}, "about": "Each species is calculated as one uncharged molecule in vacuum, in its lowest form found, whatever its form in a real solid, liquid or vapour. Molecules are chosen to fill series, and some have never been made.", "series": ["Loss of NH2 from M(NH2)(NMe2)3 as a radical, in the gas", "Loss of X from Si(NMe2)3X as a radical, in the gas", "Loss of NH2 from Si(NH2)Z3 as a radical, in the gas", "Loss of NH2 from Si(NH2)ₙ(NMe2)₄₋ₙ as a radical, in the gas"], "method": {"program": "The DFT code, in Gaussian basis sets, with all electrons and scalar relativity (X2C).", "structures": "Shapes, conformers and spins were searched with the learned potential OrbMol-v2. The lowest few of each spin were then relaxed in PBE0-D3(BJ), which also gave the harmonic vibrations. That used x2c-TZVPPall on C and H, and the energies' basis on other atoms.", "energies": "Single points on those structures, each with a search for lower electronic states, in x2c-TZVPPall (quadruple zeta from K on) with added diffuse functions, and with no counterpoise correction. Open shells are unrestricted, and so is a singlet where that lowers it. Each species has the spin that is lowest in ωB97M-V, which is the main method. ωB97M(2) is a double hybrid.", "CCSD(T)": "On restricted Hartree–Fock orbitals, in x2c-TZVPPall, plus MP2's change on going to x2c-QZVPPall with added diffuse functions. Hf to Hg instead have cc-pwCVTZ-PP and cc-pwCVQZ-PP, with core potentials. The valence is correlated, with any shells just under it, and the rest is frozen. It isn't extrapolated to a complete basis.", "thermal_terms": "An ideal gas at 1 bar, of rigid rotors with PBE0-D3(BJ)'s unscaled harmonic vibrations. The entropy of modes under about 100 cm⁻¹ is damped by Grimme's formula. Only one conformer counts, so entropies and free energies of floppy molecules are rough. All the methods share these terms, and the spin–orbit shift.", "charges_and_bond_orders": "Intrinsic charges and spin populations come from the DFT code's own form of intrinsic atomic orbitals, and bond orders are Wiberg–Mayer indices in similar orbitals.", "spin_orbit_coupling": "Only degenerate radicals' first-order lowering is counted, from their PBE0 orbitals, or for a free atom from the DFT code's built-in PBE atom."}, "check_against_measurements": "This reaction counts as unchecked, as the check had too few cases like it. On 36 measured main-group bond enthalpies (nearly all to H, halogens or alkyls, and none of them to Ga or In), ωB97M-V is off by a mean of 10 kJ/mol (3.1%), and passes the marks that were set beforehand.", "check_of_the_search": "Of 139 random reactions that were searched again, with 2.5 times the effort and other random starts, 0 of 263 species and 2 of 32 saddles came out over 4 kJ/mol lower. The largest fall in a barrier was 41 kJ/mol (13%). The reaction enthalpies moved by a mean of 0.1 kJ/mol (0.04%). That leaves out 1 whose repeat hadn't ended.", "products_less_reactants": {"enthalpy_at_298_K_kJ_per_mol": {"ωB97M-V": 473.5, "PBE0-D3(BJ)": 444.7, "r²SCAN-D4": 431.3, "ωB97M(2)": 469.7, "CCSD(T)": 462.6}, "agreement": "The 5 values agree on its sign. They span 42 kJ/mol, or 9% of ωB97M-V's.", "its_parts_kJ_per_mol": {"ωB97M-V electronic energy": 489.7, "spin–orbit shift": 0.0, "PBE0-D3(BJ) zero-point energy": -22.4, "heating to 298 K": 6.2}, "PBE0-D3(BJ)_entropy_at_298_K_J_per_mol_K": 178, "ωB97M-V_Gibbs_energy_at_1_bar_kJ_per_mol": {"298 K": 421, "500 K": 385, "700 K": 351}, "D3(BJ)_dispersion's_part_of_PBE0's_value_kJ_per_mol": 12.0}, "the_broken_bond_in_PBE0-D3(BJ)": {"ligand": "NH2", "distances_Å": {"Si–N": 1.719}, "bond_order": 0.84, "relaxed_force_constant_N_per_m": 383, "ligand's_intrinsic_charge_e": -0.38, "ligand's_Bader_charge_e": -0.79, "electronic_energy_to_part_the_unrelaxed_fragments_kJ_per_mol": 469, "their_relaxation_afterwards_kJ_per_mol": {"the rest": -4, "the ligand": -5}}, "ceilings_on_the_rate": {"method": "A rough ceiling, as no path was searched: the equilibrium constant, times the rate at which the two products would rejoin if every collision of hard spheres 5 Å across did so, and at most kT/h. A barrier to rejoining, a change of spin or the need to line up makes the real rate lower, perhaps by powers of ten. It's the forward rate alone, in the high-pressure limit, so a small molecule at a reactor's pressure can be far slower, and a surface far faster. The rates aren't checked against measurements, and an error of 10 kJ/mol changes one 8-fold at 300 °C. The methods share their entropies, whose error can be tenfold too, and isn't in the spread.", "200 °C": {"log10_of_the_rate_per_s": {"ωB97M-V": -33.1, "PBE0-D3(BJ)": -29.9, "r²SCAN-D4": -28.4, "ωB97M(2)": -32.6, "CCSD(T)": -31.8}, "spread_across_methods_in_powers_of_ten": 4.7, "in_ωB97M-V": {"set_by": "the products' parting", "ΔH_kJ_per_mol": 473, "log10_of_the_prefactor_of_exp(−ΔH/RT)_per_s": 19.2}}, "300 °C": {"log10_of_the_rate_per_s": {"ωB97M-V": -24.0, "PBE0-D3(BJ)": -21.4, "r²SCAN-D4": -20.2, "ωB97M(2)": -23.7, "CCSD(T)": -23.0}, "spread_across_methods_in_powers_of_ten": 3.9, "in_ωB97M-V": {"set_by": "the products' parting", "ΔH_kJ_per_mol": 472, "log10_of_the_prefactor_of_exp(−ΔH/RT)_per_s": 19.0}}, "400 °C": {"log10_of_the_rate_per_s": {"ωB97M-V": -17.7, "PBE0-D3(BJ)": -15.4, "r²SCAN-D4": -14.4, "ωB97M(2)": -17.4, "CCSD(T)": -16.8}, "spread_across_methods_in_powers_of_ten": 3.3, "in_ωB97M-V": {"set_by": "the products' parting", "ΔH_kJ_per_mol": 471, "log10_of_the_prefactor_of_exp(−ΔH/RT)_per_s": 18.9}}}, "species": [{"species": "Si(NH2)(NMe2)3", "name": "aminotris(dimethylamino)silane", "formula": "C6H20N4Si", "spin": "singlet", "starts_relaxed": {"by the learned potential": 32, "by DFT, until clearly higher": 2}, "in_PBE0-D3(BJ)": {"bonds_to_the_centre": [{"ligand": "NH2", "count": 1, "distances_Å": {"Si–N": 1.719}, "bond_order": 0.84, "relaxed_force_constant_N_per_m": 383, "ligand's_intrinsic_charge_e": -0.38}, {"ligand": "NMe2", "count": 3, "distances_Å": {"Si–N": 1.719}, "bond_order": 0.8, "relaxed_force_constant_N_per_m": 406, "ligand's_intrinsic_charge_e": -0.38}], "angles_degrees": {"N–Si–N": [104, 105, 111, 112, 113]}, "centre's_charge_e": {"intrinsic": 1.51, "Bader": 3.16}, "dipole_moment_D": 0.59, "highest_filled_level_eV": -5.91, "orbital_gap_eV": 5.64, "zero_point_energy_kJ_per_mol": 722.9, "entropy_at_298_K_J_per_mol_K": 527, "strongest_harmonic_infrared_bands_[cm⁻¹,km/mol]": [[1024, 414], [1331, 213], [2970, 478], [2975, 150], [3011, 310]], "atoms_Å": "Si 0.000 0.000 0.000; N 1.667 0.293 0.297; H 2.193 -0.255 0.957; H 2.042 1.222 0.214; C -0.517 0.413 -2.689; N -0.548 0.922 -1.344; C -0.646 2.358 -1.280; H -0.489 -0.676 -2.683; H -1.415 0.721 -3.242; H 0.354 0.772 -3.257; H -0.683 2.690 -0.242; H -1.558 2.713 -1.779; H 0.204 2.857 -1.769; C 0.877 -2.439 -1.032; N -0.096 -1.692 -0.276; C -1.309 -2.428 -0.036; H 1.766 -1.834 -1.207; H 0.484 -2.759 -2.009; H 1.179 -3.347 -0.495; H -1.835 -2.682 -0.968; H -1.991 -1.849 0.588; H -1.098 -3.371 0.485; C -0.604 0.304 2.677; N -1.006 0.487 1.308; C -2.405 0.795 1.170; H 0.471 0.134 2.742; H -1.111 -0.550 3.150; H -0.836 1.193 3.277; H -2.654 1.736 1.679; H -3.047 0.015 1.606; H -2.667 0.898 0.117"}}, {"species": "Si(NMe2)3", "name": "tris(dimethylamido)silicon", "formula": "C6H18N3Si", "spin": "doublet", "⟨S²⟩_in_ωB97M-V": 0.752, "starts_relaxed": {"by the learned potential": 32, "by DFT, until clearly higher": 1}, "in_PBE0-D3(BJ)": {"bonds_to_the_centre": [{"ligand": "NMe2", "count": 3, "distances_Å": {"Si–N": 1.728}, "bond_order": 0.89, "relaxed_force_constant_N_per_m": 370, "ligand's_intrinsic_charge_e": -0.33}], "angles_degrees": {"N–Si–N": [108, 110]}, "centre's_charge_e": {"intrinsic": 1.02, "Bader": 2.32}, "centre's_intrinsic_spin_population": 0.68, "dipole_moment_D": 0.96, "highest_filled_level_eV": -4.45, "orbital_gap_eV": 3.3, "zero_point_energy_kJ_per_mol": 650.1, "entropy_at_298_K_J_per_mol_K": 510, "strongest_harmonic_infrared_bands_[cm⁻¹,km/mol]": [[1016, 439], [1243, 182], [1325, 171], [2982, 630], [3016, 274]], "atoms_Å": "Si 0.000 0.000 0.000; C -2.294 -1.256 -1.024; N -1.234 -1.208 -0.052; C -1.082 -2.426 0.703; H -3.261 -1.434 -0.537; H -2.355 -0.309 -1.560; H -2.146 -2.060 -1.758; H -0.238 -2.343 1.391; H -0.901 -3.293 0.054; H -1.980 -2.638 1.297; C 0.064 0.941 -2.590; N -0.280 1.191 -1.214; C -0.769 2.521 -0.964; H -0.813 1.019 -3.247; H 0.477 -0.064 -2.700; H 0.816 1.653 -2.955; H -0.973 2.652 0.098; H -1.700 2.715 -1.516; H -0.042 3.284 -1.272; C 1.098 1.516 2.009; N -0.021 0.727 1.562; C -1.047 0.552 2.556; H 1.855 1.578 1.225; H 1.572 1.080 2.899; H 0.791 2.539 2.265; H -0.662 0.051 3.454; H -1.862 -0.047 2.151; H -1.459 1.520 2.874"}}, {"species": "NH2", "name": "aminyl radical", "formula": "H2N", "smiles": "[NH2]", "spin": "doublet", "⟨S²⟩_in_ωB97M-V": 0.753}], "run_times": ["search over shapes, conformers and spins, with the learned potential OrbMol-v2, 3 runs (3 to 31 atoms): 13 to 141 s each on 4 vCPUs (AMD EPYC).", "PBE0-D3(BJ) relaxations and vibrations, in the DFT code, 2 runs (28 to 31 atoms): 95 to 102 s each on 16 vCPUs (AMD EPYC).", "single points in four functionals, with PBE0's charges and bond orders, in the DFT code, 2 runs (28 to 31 atoms): 55 to 76 s each on 16 vCPUs (AMD EPYC).", "PBE0-D3(BJ) relaxations and vibrations, in the DFT code (3 atoms): 11 s on 4 vCPUs (AMD EPYC).", "single points in four functionals, with PBE0's charges and bond orders, in the DFT code (3 atoms): 13 s on 4 vCPUs (AMD EPYC).", "CCSD(T) in a triple-zeta basis, and MP2 in a quadruple-zeta one, in the DFT code, 2 runs (28 to 31 atoms): 42 to 60 s each on one H200.", "CCSD(T) in a triple-zeta basis, and MP2 in a quadruple-zeta one, in the DFT code (3 atoms): 6 s on 4 vCPUs (AMD EPYC).", "PBE0-D3(BJ) single points of the two unrelaxed fragments, in the DFT code (28 atoms): 8 s on 8 vCPUs (AMD EPYC)."]}